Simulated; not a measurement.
{"formula": "CaRhAl5", "space_group": "P4/mmm", "property": "relaxed structure and formation energy", "method": {"name": "r²SCAN", "program": "dft", "known_error": "On alloys and other crystals with few anions or none in our tests, it missed measured formation enthalpies by 0.05 eV per atom and volumes by 1.5% on average. Its competing phases and elements may have used any of our builds. Put on one zero, their energies agreed within 0.13 meV per atom in nine of ten, but about one magnetic run in fifty ended in another state."}, "notes": ["A learned potential took the relaxation's first steps, and DFT finished it. No distortion of lower symmetry was looked for, except any that an order of spins or orbitals brings, so the crystal may be unstable against one.", "The hull is built from a list of measured and predicted phases of these elements, in the same method. Most of those were relaxed by a learned potential and then loosely by DFT, which in a few left the potential's cell as it was.", "In our tests the cohesive energies of 22 transition metals missed by 0.4 eV per atom on average, and a compound carries its elements' errors in proportion.", "The states at the Fermi level are averaged over about 0.1 eV.", "A label such as Al1 counts that element's sites, in the structure's order.", "The formation energy is relative to fcc Ca, fcc Rh and fcc Al.", "Our list of phases has no other structure of this formula, so none was compared."], "values": {"formation_energy_eV_per_atom": -0.496, "energy_above_hull_meV_per_atom": 89, "cohesive_energy_eV_per_atom": 4.14, "band_gap_eV": 0.0, "states_at_fermi_level_per_eV_per_atom": 0.3, "unenhanced_sommerfeld_coefficient_mJ_per_K2_per_mol_of_atoms": 0.71, "density_g_per_cm3": 3.64, "volume_Å3_per_atom": 18.09, "magnetic_order": "none", "dimensions_of_bonding": 3, "is_polar": false, "nearest_neighbours_Å": {"Rh–Al": 2.53, "Al–Al": 2.68, "Ca–Al": 3.0}, "neighbours": {"Ca": "12 Al (8 at 3.00 and 4 at 3.03 Å)", "Rh": "8 Al at 2.53 Å [cube]", "Al1": "8 Al at 3.00 Å and 4 Ca at 3.03 Å [cuboctahedron]", "Al2": "2 Rh at 2.53 Å, 7 Al (1 at 2.68, 2 at 3.00 and 4 at 3.03 Å) and 2 Ca at 3.00 Å"}, "shortest_distances_of_other_pairs_Å": {"Ca–Rh": 3.44}, "lowest_mixture_of_other_formulas": [{"formula": "CaRh2Al10", "space_group": "Cmcm", "share_of_atoms": 0.557, "formation_energy_eV_per_atom": -0.566, "structure_is_from": "Alexandria"}, {"formula": "Ca3Rh4Al12", "space_group": "P6_3/mmc", "share_of_atoms": 0.271, "formation_energy_eV_per_atom": -0.768}, {"formula": "CaAl2", "space_group": "Fd-3m", "share_of_atoms": 0.171, "formation_energy_eV_per_atom": -0.363, "structure_is_from": "the Materials Project"}], "energy_above_that_mixture_meV_per_atom": 89}, "structure": {"cell": {"a": 4.291, "c": 6.878}, "sites": [["Ca", "1a", 0, 0, 0], ["Rh", "1b", 0, 0, 0.5], ["Al", "1c", 0.5, 0.5, 0], ["Al", "4i", 0, 0.5, 0.3049]], "relaxed_in": "r²SCAN", "before_relaxation": {"source": "a calculated one from the Alexandria database", "space_group": "P4/mmm", "cell": {"a": 4.304, "c": 6.95}, "sites": [["Ca", "1a", 0, 0, 0], ["Rh", "1b", 0, 0, 0.5], ["Al", "1c", 0.5, 0.5, 0], ["Al", "4i", 0, 0.5, 0.3046]]}}, "notes_on_the_results": {"notes": ["No moments survive from a start with parallel spins."]}, "run_times": {"relaxation_and_ground_state": ["The learned potential PET-MAD, first guess at the structure, which DFT may not use (7 atoms): 11 s on 4 vCPUs (AMD EPYC).", "r²SCAN single point, 4 runs (7 atoms): from 5 s (64 k-points, spin-polarised) to 8 s (256 k-points, spin-polarised, light settings) on 4 vCPUs, summing to 27 s.", "r²SCAN relaxation (7 atoms, 294 k-points, 5 steps): 13 s on 4 vCPUs (AMD EPYC).", "r²SCAN single point with band energies (7 atoms, 384 k-points, bands at 179 k-points): 12 s on 4 vCPUs (AMD EPYC).", "Together these used 4.2 vCPU-minutes."]}}